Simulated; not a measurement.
{"material": "amorphous Si₅₅Al₄₅ oxynitride with 37% N", "family": "silicate glasses and oxynitrides", "design": {"base": "Si", "second": "Al", "second_percent": 45, "third": null, "third_percent": 0, "fourth": null, "fourth_percent": 0, "nitrogen": 37}, "nominal_atomic_percent": {"Al": 18.02, "N": 22.19, "O": 37.78, "Si": 22.02}, "method": "One cell of this glass, which learned potentials quenched from the melt and DFT then relaxed. One cell's values scatter about the glass's. Springs kept the hot anions from pairing. So fast a quench leaves more disorder than a real glass has, and the composition may really crystallise or unmix. VASP then calculated the cells in r²SCAN+rVV10 at one k-point, without spin. A cell counts as relaxed if no force is over 0.15 eV/Å. A learned potential proposes how the ions follow a strain or a field, and directions in which it slides are pinned. That can leave one cell's modulus a fifth too high. The moduli are Voigt's averages, an upper bound. Neighbours are counted within 1.32 times the cation's usual distance to its three nearest anions, and their means are over the cations. The mean bond length averages each kind of bond's median. The formation energy is from the elements' crystals and molecules, whose runs had their own cutoff and k-meshes, with no correction. The electrons' responses are plain r²SCAN's. The spectrum is of independent electrons on a finer mesh, with the empty bands raised by HSE06's shift. Tauc's line is fitted where α is 30,000 to 200,000 per cm, and no gap is given where it ends well below the cells' lowest transitions. The index is at 633 nm, from ε∞ in a finite field, with that spectrum's dispersion.", "check_against_measurements": {"summary": "Against measurements on dense films and bulk glasses of oxides and oxynitrides, this method's mean error, and its root-mean-square error in a change, were: density 1% low and 5% (45 cases); Young's modulus 18% low and 21% (29 cases); index 1% high and 3% (34 cases); dielectric constant κ 3% low and 37% (76 cases); Tauc gap 13% low and 23% (31 cases, and 1 with no value). Over amorphous materials of all sorts, they were 1% high and 2% for 50 bond lengths, and 1% high and 13% for 53 coordination numbers. No formation energy or thermal conductivity was compared.", "properties": {"density": {"bar": "met", "least_change_taken_as_resolved": "12%"}, "Young's modulus": {"bar": "missed, with an error in a change of 21% (23% among films), against a bar of 11% and 64% for predicting no change", "least_change_taken_as_resolved": "26%"}, "refractive index": {"bar": "missed, with an error in a change of 4.1% among films, against a bar of 3.5% and 19% for predicting no change", "least_change_taken_as_resolved": "7%"}, "dielectric constant κ": {"bar": "missed, with an error in a change of 37% (45% among films), against a bar of 15% and 90% for predicting no change", "least_change_taken_as_resolved": "45%"}, "Tauc gap": {"bar": "missed, with an error in a change of 23%, against a bar of 9% and 39% for predicting no change", "least_change_taken_as_resolved": "26%"}, "mean bond length": {"bar": "missed, with an error in a change of 2.7% among films, against a bar of 2% and 22% for predicting no change", "least_change_taken_as_resolved": "4%"}, "mean coordination number": {"bar": "missed, with an error in a change of 13% (15% among films), against a bar of 10% and 69% for predicting no change", "least_change_taken_as_resolved": "17%"}}}, "atoms_in_the_cell": {"Al": 18, "N": 22, "O": 38, "Si": 22}, "density_g_per_cm3": 2.91, "youngs_modulus_gpa": 164.699, "mean_coordination": 4.05, "mean_bond_length_angstrom": 1.747, "formation_energy_ev_per_atom": -2.288, "bulk_modulus_gpa": 117.783, "shear_modulus_gpa": 64.999, "failures": [], "structure_from_the_learned_potential": {"cubic_cell_side_angstrom": 10.492, "positions_angstrom": {"Al": [[7.887, 0.793, 2.509], [5.878, 3.695, 7.385], [8.565, 8.429, 6.04], [8.397, 6.192, 2.714], [1.145, 10.208, 5.853], [9.328, 0.807, 5.278], [1.434, 2.067, 1.44], [7.624, 8.786, 1.411], [6.783, 1.778, 5.764], [4.077, 2.866, 2.938], [4.108, 7.002, 5.618], [7.086, 6.134, 10.133], [0.092, 2.533, 9.674], [2.083, 6.102, 9.272], [4.881, 0.876, 8.037], [1.89, 0.776, 8.899], [0.597, 5.021, 1.416], [0.061, 9.973, 0.938]], "N": [[6.42, 1.896, 7.861], [9.794, 7.348, 3.325], [5.206, 8.583, 0.439], [8.94, 3.124, 9.01], [1.438, 9.91, 7.649], [6.386, 3.553, 5.657], [3.058, 2.299, 4.425], [7.784, 0.851, 4.327], [3.619, 4.426, 1.984], [0.818, 7.165, 8.389], [5.379, 0.592, 5.046], [0.525, 2.654, 3.022], [7.01, 4.962, 8.236], [1.518, 2.512, 8.46], [9.995, 9.492, 5.069], [8.987, 9.831, 2.089], [8.92, 6.022, 9.591], [5.322, 5.777, 0.231], [9.934, 8.737, 10.161], [3.206, 1.848, 1.606], [6.455, 9.777, 2.601], [0.794, 0.92, 0.057]], "O": [[5.42, 0.653, 0.768], [9.46, 4.8, 2.114], [3.659, 0.96, 9.433], [2.676, 10.193, 4.866], [8.703, 9.109, 7.642], [5.342, 6.393, 6.637], [7.431, 9.334, 10.103], [1.035, 3.839, 5.462], [3.255, 7.29, 9.764], [4.976, 3.057, 10.439], [2.984, 4.582, 9.768], [3.584, 1.05, 6.882], [7.153, 8.833, 5.128], [1.475, 5.699, 2.9], [4.454, 8.319, 4.506], [2.889, 7.693, 6.735], [3.666, 9.692, 2.446], [1.948, 5.02, 7.619], [1.929, 7.941, 4.013], [4.163, 3.544, 7.72], [7.084, 5.485, 3.579], [3.583, 7.062, 1.965], [8.478, 3.426, 4.037], [0.747, 3.531, 0.541], [8.626, 2.176, 1.744], [3.589, 5.775, 4.441], [0.85, 6.279, 0.21], [0.879, 9.589, 2.488], [8.039, 6.848, 6.552], [8.815, 0.667, 9.171], [6.499, 7.394, 8.823], [7.667, 7.035, 1.296], [0.638, 6.31, 5.509], [5.394, 9.717, 8.274], [0.575, 1.343, 5.363], [5.842, 3.094, 3.096], [8.576, 1.525, 6.677], [9.783, 4.85, 7.219]], "Si": [[9.393, 3.197, 2.734], [3.243, 5.753, 2.891], [6.839, 3.959, 4.103], [5.058, 9.814, 1.64], [8.73, 4.721, 8.467], [8.113, 1.84, 8.248], [4.306, 4.452, 0.418], [3.175, 8.974, 3.817], [2.693, 3.655, 8.293], [6.742, 6.436, 7.366], [1.784, 8.291, 7.686], [8.849, 9.552, 9.141], [10.22, 7.118, 9.705], [10.019, 9.093, 3.301], [0.774, 6.802, 3.983], [0.685, 5.01, 6.486], [4.317, 7.138, 0.489], [1.371, 2.575, 4.521], [5.982, 8.845, 9.42], [3.779, 1.015, 5.292], [4.216, 1.657, 0.338], [6.54, 10.071, 4.343]]}}, "structure_relaxed_by_dft": {"cubic_cell_side_angstrom": 10.485, "positions_angstrom": {"Al": [[7.892, 0.788, 2.504], [5.869, 3.694, 7.376], [8.562, 8.423, 6.047], [8.39, 6.195, 2.71], [1.152, 10.195, 5.846], [9.319, 0.799, 5.289], [1.439, 2.064, 1.435], [7.627, 8.784, 1.412], [6.79, 1.766, 5.767], [4.07, 2.874, 2.933], [4.106, 7.002, 5.607], [7.076, 6.12, 10.124], [0.089, 2.522, 9.662], [2.072, 6.091, 9.254], [4.876, 0.874, 8.031], [1.891, 0.778, 8.891], [0.598, 5.012, 1.412], [0.085, 9.962, 0.945]], "N": [[6.408, 1.9, 7.867], [9.792, 7.346, 3.312], [5.193, 8.581, 0.425], [8.925, 3.12, 9.015], [1.442, 9.9, 7.649], [6.399, 3.545, 5.66], [3.058, 2.306, 4.423], [7.783, 0.848, 4.324], [3.596, 4.424, 1.972], [0.806, 7.157, 8.381], [5.379, 0.594, 5.043], [0.529, 2.659, 3.017], [6.994, 4.961, 8.24], [1.506, 2.507, 8.436], [9.994, 9.476, 5.083], [8.995, 9.821, 2.089], [8.909, 6.016, 9.59], [5.315, 5.778, 0.229], [9.934, 8.73, 10.166], [3.211, 1.832, 1.614], [6.457, 9.769, 2.594], [0.802, 0.917, 0.054]], "O": [[5.43, 0.651, 0.753], [9.456, 4.802, 2.118], [3.658, 0.962, 9.426], [2.675, 10.193, 4.855], [8.683, 9.094, 7.651], [5.336, 6.4, 6.634], [7.432, 9.331, 10.109], [1.024, 3.838, 5.454], [3.248, 7.282, 9.73], [4.979, 3.054, 10.438], [2.98, 4.575, 9.754], [3.582, 1.052, 6.877], [7.158, 8.828, 5.124], [1.465, 5.686, 2.903], [4.452, 8.318, 4.494], [2.88, 7.683, 6.721], [3.669, 9.687, 2.437], [1.939, 5.019, 7.611], [1.925, 7.932, 4.017], [4.156, 3.553, 7.7], [7.074, 5.49, 3.577], [3.548, 7.061, 1.944], [8.474, 3.432, 4.042], [0.74, 3.522, 0.538], [8.613, 2.183, 1.745], [3.593, 5.776, 4.43], [0.853, 6.265, 0.208], [0.896, 9.597, 2.505], [8.04, 6.835, 6.544], [8.811, 0.668, 9.171], [6.504, 7.39, 8.818], [7.661, 7.036, 1.294], [0.626, 6.307, 5.507], [5.414, 9.718, 8.26], [0.574, 1.336, 5.355], [5.832, 3.101, 3.097], [8.559, 1.516, 6.681], [9.774, 4.838, 7.227]], "Si": [[9.389, 3.203, 2.738], [3.231, 5.751, 2.882], [6.834, 3.963, 4.107], [5.062, 9.806, 1.632], [8.716, 4.716, 8.473], [8.097, 1.84, 8.255], [4.301, 4.45, 0.413], [3.167, 8.971, 3.805], [2.686, 3.649, 8.279], [6.738, 6.431, 7.362], [1.78, 8.279, 7.686], [8.851, 9.543, 9.148], [10.209, 7.109, 9.703], [10.019, 9.088, 3.31], [0.769, 6.795, 3.98], [0.677, 5.006, 6.482], [4.301, 7.137, 0.474], [1.37, 2.574, 4.517], [5.989, 8.84, 9.413], [3.78, 1.02, 5.287], [4.22, 1.653, 0.343], [6.53, 10.059, 4.337]]}}, "run_times": ["melt and quench on the learned potential PET-MAD-S 1.6 (with VASP's single points, to correct its pressure), 6 runs (97 to 100 atoms): 5,680 to 7,427 s each on 4 vCPUs (AMD EPYC).", "r²SCAN+rVV10 relaxation in VASP, 6 runs (97 to 100 atoms): 179 to 293 s each on 16 vCPUs (AMD EPYC, Intel Xeon).", "r²SCAN response to a field in VASP, 4 runs (97 to 100 atoms): 392 to 1,063 s each on 16 vCPUs (AMD EPYC, Intel Xeon).", "r²SCAN+rVV10 force constants in VASP, 4 runs (97 to 100 atoms): 350 to 549 s each on 16 vCPUs (AMD EPYC, Intel Xeon).", "r²SCAN+rVV10 elastic constants in VASP, 6 runs (97 to 100 atoms): 490 to 893 s each on 16 vCPUs (AMD EPYC, Intel Xeon).", "HSE06 levels in VASP, 4 runs (97 to 100 atoms): 78 to 335 s each on 16 vCPUs (AMD EPYC, Intel Xeon).", "r²SCAN optical spectrum in VASP, 4 runs (97 to 100 atoms): 402 to 562 s each on 16 vCPUs (AMD EPYC)."]}